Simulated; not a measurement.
{"subject": "Segregation of W in place of Si to the coincidence interface of C54 TiSi2(001) with bcc Ta(110)", "series": ["Guests in place of Si at the coincidence interface of C54 TiSi2(001) with bcc Ta(110), in which the guest changes", "W in place of Si at the interfaces of TiSi2 (C54), in which the other material or the faces that meet changes"], "method": "Plane-wave PAW r²SCAN, at a cutoff of 360 eV, with no spin–orbit coupling, zero-point energy or entropy. The periodic cell has 168 sites and one guest for every 1.18 nm² of the interface, 8.2 Å from its images. Its size is fixed, and its second interface, whose atoms are held, is 13.0 Å away across the TiSi2. The learned potential PET-MAD proposed forms at the interface from 108 starts. r²SCAN relaxed 8 of those forms, mostly the likeliest to be lowest. The perfect crystal, in a cell of 96 sites, was searched likewise. Throughout, the perfect crystal included, the guest replaces one Si atom. It may prefer another sort of site, which isn't compared here. A guest beside a vacancy wasn't tried, and a large one may lie lower there. Nor was it tried on the sites of the Ta or inside that, where it may lie lower. Relaxations ran to 0.015 eV/Å, looser than the program's default, on 3 k-points with a Gaussian smearing of 0.25 eV. Each energy is a single point on 22 k-points, at a smearing of 0.15 eV, with a search for lower electronic states, extrapolated to no smearing. In those the program solves a few k-points and interpolates to the rest, which isn't its default, and the search's trials take a coarser mesh. The other cells' meshes are about as dense. The other methods are such single points on r²SCAN's lowest structures, scaled to their own volume of TiSi2: PBEsol (330 eV, lengths × 0.996) and RPBE (330 eV, lengths × 1.0114). Neighbours are an element's atoms up to 1.25 times as far as its nearest. A segregation energy is a form's energy less that of the guest's lowest form in the perfect crystal, so a negative one means that the interface binds it. Whether the guest would dissolve or precipitate isn't tested.", "known_errors": "In our tests on 6 cases at interfaces, twice the area moved the lowest segregation energy by 0.04 eV on average (8% of the mean size, and at most 0.11 eV), and the change in the work of separation by 0.07 eV on average (8% of the mean size, and at most 0.18 eV). Harder searches on other potentials found a form over 0.05 eV lower, in the bulk or at the interface, in none of 20 random cases, and on the faces in 4 of 20. None of those tests had a compound wire or SiO2. ", "lab_check": "Too few measurements could be compared to pass or fail our segregation energies at interfaces. Against the only one, a loosely measured enthalpy at Al's interface with Al₂O₃, r²SCAN bound the guest too weakly, by 57% of the measured size.", "clean_interface": {"method": "r²SCAN", "surface_cells_of_wire_and_partner": [6, 15], "angle_between_their_shortest_lattice_vectors_deg": 10.7, "wire_strain_percent": 0, "partner_principal_strains_percent": [1.6, 0.2], "wire_thickness_A": 13.0, "partner_thickness_A": 9.3, "wire_atoms_in_a_full_layer": 18, "wire_atoms_added_at_the_interface": 0, "wires_outer_layers": [{"atoms": 18, "spacing_from_the_partners_first_layer_A": 2.25}], "pairs_across_the_interface": {"Si-Ta": {"shortest_A": 2.52, "within_3.37_A": {"pairs_per_nm2": 28.8, "mean_A": 2.77}}, "Ti-Ta": {"shortest_A": 2.63, "within_3.96_A": {"pairs_per_nm2": 22.9, "mean_A": 3.26}}}, "work_of_separation_J_m2": 3.99, "work_of_adhesion_against_a_perfect_face_J_m2": 3.99, "work_of_parting_one_layer_within_the_wire_J_m2": 2.99, "found_by": "learned potentials' searches over translations and the number of the wire's formula units, with the lowest forms relaxed in r²SCAN. The orientation and termination were chosen, and the interface was kept sharp."}, "in_the_perfect_crystal": [{"form": "in place of Si", "r²SCAN": {"site_without_the_guest": {"neighbours": "5 Si at a mean 2.66 Å and 5 Ti at a mean 2.67 Å", "Voronoi_volume_A3": 13.9}, "guest_to_neighbours_A": {"Ti": [2.58, 2.58, 2.64, 2.84, 2.85], "Si": [2.6, 2.61, 2.67, 2.67, 2.77, 2.99, 3.0]}, "guest_Voronoi_volume_A3": 14.1, "largest_move_of_the_host_A": 0.12, "guest_Bader_charge_e": -0.29}}], "at_the_interface": [{"form": "in place of Si, 1.2 Å from the plane", "such_places_per_nm2": 0.85, "r²SCAN": {"site_without_the_guest": {"neighbours": "4 Si at a mean 2.73 Å, 3 Ta at a mean 2.64 Å and 2 Ti at a mean 2.75 Å", "Voronoi_volume_A3": 15.7}, "guest_off_that_site_A": 0.82, "guest_to_neighbours_A": {"Si": [2.48, 2.53, 2.66, 2.68, 2.69], "Ta": [2.72, 2.93, 3.25], "Ti": [2.87, 2.88, 3.01, 3.54]}, "guest_Voronoi_volume_A3": 15.5, "largest_move_of_the_host_A": 0.39, "guest_Bader_charge_e": -0.28, "segregation_energy_eV": -2.18}}, {"form": "in place of Si, 2.5 Å from the plane", "such_places_per_nm2": 0.85, "r²SCAN": {"site_without_the_guest": {"neighbours": "6 Si at a mean 2.73 Å and 5 Ti at a mean 2.82 Å", "Voronoi_volume_A3": 15.1}, "guest_off_that_site_A": 0.72, "guest_to_neighbours_A": {"Si": [2.45, 2.63, 2.64, 2.66, 2.69, 2.82, 3.02], "Ti": [2.73, 2.81, 3.09, 3.12, 3.19]}, "guest_Voronoi_volume_A3": 15.3, "largest_move_of_the_host_A": 0.36, "guest_Bader_charge_e": -0.05, "segregation_energy_eV": -1.92}}, {"form": "in place of Si, 1.3 Å from the plane", "such_places_per_nm2": 0.85, "r²SCAN": {"site_without_the_guest": {"neighbours": "3 Si at a mean 2.65 Å, 5 Ti at a mean 2.76 Å and 2 Ta at a mean 2.75 Å", "Voronoi_volume_A3": 15.1}, "guest_to_neighbours_A": {"Ti": [2.55, 2.61, 3.04, 3.11, 3.15], "Si": [2.59, 2.6, 2.63, 3.07], "Ta": [2.72, 2.8]}, "guest_Voronoi_volume_A3": 15.6, "largest_move_of_the_host_A": 0.39, "guest_Bader_charge_e": -0.64, "segregation_energy_eV": -1.23}}, {"form": "in place of Si, 0.9 Å from the plane", "such_places_per_nm2": 0.85, "r²SCAN": {"site_without_the_guest": {"neighbours": "4 Si at a mean 2.73 Å, 4 Ta at a mean 2.89 Å and 3 Ti at a mean 2.77 Å", "Voronoi_volume_A3": 15.8}, "guest_off_that_site_A": 0.42, "guest_to_neighbours_A": {"Si": [2.54, 2.54, 2.57, 2.85, 3.11], "Ti": [2.67, 2.81, 3.22, 3.27], "Ta": [2.71, 2.82, 3.15, 3.34]}, "guest_Voronoi_volume_A3": 15.7, "largest_move_of_the_host_A": 0.24, "guest_Bader_charge_e": -0.36, "segregation_energy_eV": -1.2}}, {"form": "in place of Si, 1.1 Å from the plane", "such_places_per_nm2": 0.85, "r²SCAN": {"site_without_the_guest": {"neighbours": "4 Si at a mean 2.76 Å, 4 Ti at a mean 2.68 Å and 3 Ta at a mean 2.83 Å", "Voronoi_volume_A3": 14.7}, "guest_off_that_site_A": 0.52, "guest_to_neighbours_A": {"Si": [2.61, 2.62, 2.69, 2.7, 2.84], "Ti": [2.71, 2.73, 2.74, 2.92], "Ta": [2.76, 2.79, 3.32]}, "guest_Voronoi_volume_A3": 15.1, "largest_move_of_the_host_A": 0.47, "guest_Bader_charge_e": -0.47, "segregation_energy_eV": -1.13}}, {"form": "in place of Si, 1.2 Å from the plane (the tightest site)", "such_places_per_nm2": 0.85, "r²SCAN": {"site_without_the_guest": {"neighbours": "5 Si at a mean 2.56 Å, 4 Ti at a mean 2.69 Å and 1 Ta at a mean 2.52 Å", "Voronoi_volume_A3": 12.9}, "guest_off_that_site_A": 0.87, "guest_to_neighbours_A": {"Si": [2.47, 2.49, 2.55, 2.59, 2.66], "Ti": [2.59, 3.09, 3.18], "Ta": [2.65, 3.06]}, "guest_Voronoi_volume_A3": 15.0, "largest_move_of_the_host_A": 0.95, "guest_Bader_charge_e": -0.35, "segregation_energy_eV": -0.96}}, {"form": "in place of Si, 1.1 Å from the plane (the roomiest site)", "such_places_per_nm2": 0.85, "r²SCAN": {"site_without_the_guest": {"neighbours": "3 Ta at a mean 2.74 Å, 4 Ti at a mean 2.79 Å and 6 Si at a mean 3.12 Å", "Voronoi_volume_A3": 16.3}, "guest_off_that_site_A": 0.67, "guest_to_neighbours_A": {"Si": [2.56, 2.58, 2.67, 2.94, 3.01], "Ta": [2.66, 2.93, 3.26], "Ti": [2.76, 2.87, 2.89, 3.26]}, "guest_Voronoi_volume_A3": 16.2, "largest_move_of_the_host_A": 0.25, "guest_Bader_charge_e": -0.48, "segregation_energy_eV": -0.86}}], "lowest_form": {"segregation_energy_eV": {"r²SCAN": -2.18, "PBEsol": -2.1, "RPBE": -2.02}, "agreement": "The methods agree on the sign. In r²SCAN, PBEsol and RPBE the interface binds the guest. They span 0.16 eV, or 7% of the largest."}, "cohesion": {"method": "The cell is parted between its two materials by 13 Å of vacuum, with a dipole correction, and relaxed. The change in the work of separation is the guest's energy on the faces less that in its lowest form at the interface (Rice and Wang's measure), so a positive one strengthens it and a negative one embrittles it. This is ideal brittle parting, with no plasticity, and it matters only as far as the guest gathers there. r²SCAN relaxed 6 of the potential's forms on the faces. The two materials stay joined at the cell's second interface.", "lab_check": "This sort missed its lab check, of the sign of a guest's effect on adhesion. With the guest in the lowest form that counted on either face, r²SCAN (in some cases r²SCAN+rVV10) had the right sign in 12 of 13 cases where it lowers a measured adhesion, and in 6 of 11 where it raises one (3 of 11 before we found values on oxides' faces unsound, and stopped counting them). With the guest kept on the wire's face those were 9 of 13 and 9 of 11. Most of the measurements are loose, and a bare face can be far more reactive than a real one.", "with_the_guest_on_the_face_of_the_wire": {"form": "in place of Si, 0.8 Å beneath the outermost plane of the face of TiSi2, though open to the vacuum", "r²SCAN": {"site_without_the_guest": {"neighbours": "3 Si at a mean 2.53 Å and 2 Ti at a mean 2.58 Å"}, "guest_off_that_site_A": 1.47, "guest_to_neighbours_A": {"Si": [2.41, 2.52, 2.54, 2.61, 2.66, 2.69], "Ti": [2.66, 3.05]}, "largest_move_of_the_host_A": 1.18, "guest_Bader_charge_e": -0.03, "change_in_work_function_eV": 0.06, "segregation_energy_eV": -1.95}, "change_in_work_of_separation_eV_per_guest": {"r²SCAN": 0.23, "PBEsol": 0.42, "RPBE": 0.28}}, "with_the_guest_on_the_face_of_the_other_material": {"form": "1.6 Å beyond the outermost plane of the face of Ta, with one Si site left empty on the other face", "r²SCAN": {"site_without_the_guest": {"neighbours": "3 Si at a mean 2.53 Å and 2 Ti at a mean 2.58 Å"}, "guest_to_neighbours_A": {"Ta": [2.48, 2.48, 2.79, 2.8]}, "largest_move_of_the_host_A": 1.34, "guest_Bader_charge_e": -0.71, "change_in_work_function_eV": -0.33}}, "notes_on_the_results": {"doubts": ["The clean TiSi2 parts more easily within itself, so this isn't where the joint would break, and its own atoms may also gain by staying on the other face."]}}, "structure": {"about": "The lowest form at the interface, relaxed in r²SCAN, in Å, from the guest outwards. The interface is normal to z.", "cell": [[7.115, 4.132, 0.0], [-7.2, 12.397, 0.0], [-0.696, -0.147, 22.299]], "atoms": "W 0.00 0.00 0.00; Si 0.95 1.04 -2.05; Si -0.90 2.31 0.52; Si -1.56 -0.26 -2.13; Si -1.95 -1.84 -0.11; Si 1.52 -2.21 0.23; Ta -0.40 -1.50 2.24; Ti 0.67 -1.74 -2.18; Ti -2.83 0.52 -0.01; Ta 1.07 1.54 2.25; Ti 2.96 0.54 -0.17; Ta -1.81 0.95 2.53; Ta 2.44 -0.84 2.28; Ti -1.49 2.40 -2.13; Si 1.99 3.08 0.19; Si 3.08 -0.28 -2.46; Ti -0.60 -3.98 -0.06; Si -1.76 -3.18 -2.19; Si 0.74 -0.28 -4.27; Si -2.99 3.20 -0.40; Ta -3.29 -1.93 2.21; Si 0.84 3.85 -2.05; Ti 3.18 2.52 -2.18; Ta 1.16 -3.90 2.24; Ta 0.38 0.06 4.63; Si -1.70 1.05 -4.27; Si -4.04 1.08 -2.18; Ta -0.42 3.96 2.54; Ti -0.39 4.75 0.00; Si 2.93 -3.11 -2.17; Si 4.51 -1.59 0.45; Ti -1.65 -1.69 -4.28; Ti 0.71 2.43 -4.23; Si 0.68 -4.48 -2.20; Ta -3.25 3.44 2.10; Ta -4.72 0.49 2.30; Ta -1.79 -4.34 2.43; Ta -2.53 -0.51 4.69; Si 0.66 -3.11 -4.33; Si -5.06 1.86 0.11; Ta -1.11 2.54 4.72; Si 3.07 1.11 -4.41; Ta 1.82 -2.38 4.60; Si 1.61 -5.30 0.07; Ta -1.00 -2.91 4.63; Ta 3.21 0.66 4.58; Ti 3.06 -1.74 -4.41; Ta 3.97 -3.24 2.48; Ti 4.07 -4.04 -0.05; Ta 1.76 3.10 4.64; Si -1.73 5.18 -2.11; Si -4.00 -0.27 -4.32; Si -1.66 3.82 -4.25; Ti 5.28 -1.69 -2.24; Si -4.13 3.87 -2.31; Si -2.95 5.67 0.15; Ta -3.95 2.01 4.62; Ti -0.51 0.37 -6.40; Ti -4.09 2.44 -4.34; Si -1.66 -4.45 -4.40; Si -0.47 -6.64 -0.43; Si 0.63 5.16 -4.27; Si 1.81 -1.02 -6.49; Ta 4.70 -1.83 4.62; Si -0.47 -2.39 -6.42; Si 3.10 -4.44 -4.30; Ti 3.07 -5.85 -2.13; Ti 0.65 6.59 -2.12; Ti -5.33 4.48 -0.14; Si 1.88 1.77 -6.49; Ta -0.28 -1.43 6.92; Si -0.54 3.10 -6.35; Ta 0.41 -5.42 4.55; Si -2.91 -1.06 -6.42; Ta -6.12 2.95 2.29; Ta -1.80 6.57 2.27; Ta 1.12 1.59 6.92; Si -2.83 1.77 -6.39; Ta -0.31 -6.90 2.08; Ta 2.59 -6.39 2.28; Ta -2.55 5.01 4.62; Ta -1.77 1.03 7.00; Ta 0.32 5.61 4.66; Ti 0.68 -5.83 -4.38; Si 5.45 -4.45 -2.15; Ta 2.54 -0.86 6.89; Si -0.60 7.44 0.14; Ta 3.24 -4.92 4.63; Si 5.39 -3.11 -4.35; Si 0.72 -7.25 -2.34; Ti 1.88 -3.77 -6.47; Ti 4.24 0.35 -6.53; Ta -3.14 -1.94 6.94; Si -4.16 5.23 -4.35; Ti -1.74 6.55 -4.29; Ta 1.15 -3.93 6.92; Ta -0.39 4.06 6.94; Ti 1.86 4.51 -6.45; Si 4.30 -2.36 -6.52; Ti -2.89 4.49 -6.38; Ta -1.67 -4.41 6.86; Ta -4.60 0.52 6.94; Si -0.53 -5.18 -6.52; Ta -5.38 4.49 4.59; Ta -3.21 3.52 6.97; Si -0.52 -1.03 -8.48; Ta 3.95 -3.42 6.86; Si -6.46 3.78 -4.37; Si -0.51 1.77 -8.51; Si -0.49 5.92 -6.40; Ta 6.11 -4.32 4.57; Ti 1.83 0.35 -8.67; Si -5.31 3.12 -6.50; Ti -2.99 0.39 -8.47; Si 1.91 -2.40 -8.62; Si 4.24 -5.14 -6.41; Ta 0.56 0.07 9.23; Si 1.77 3.10 -8.62; Si 1.93 -6.51 -6.50; Si -2.89 -2.37 -8.63; Ti -0.54 -3.74 -8.61; Si -2.96 3.10 -8.51; Ti -0.47 4.48 -8.46; Ta -6.08 2.98 6.89; Ta -0.96 2.47 9.30; Ta -1.82 6.50 6.93; Si 4.18 -1.04 -8.71; Ta -2.34 -0.44 9.43; Ta -0.93 -3.02 9.23; Ta 2.55 -6.41 6.90; Ta 1.90 -2.31 9.30; Ta -0.28 -6.96 6.87; Ta 3.33 0.66 9.25; Ta 1.89 3.18 9.18; Ti 6.64 -3.75 -6.49; Ta 4.71 -1.85 8.84; Si 1.81 -5.13 -8.63; Si -5.22 1.78 -8.64; Ta -3.95 2.09 9.30; Ti 4.26 -3.80 -8.61; Si -1.77 -0.36 -10.38; Ta 0.32 5.51 9.17; Si -2.95 5.90 -8.47; Ta 0.40 -5.53 9.29; Ti 0.61 -1.60 -10.70; Si 0.33 1.04 -10.82; Si -0.45 -6.50 -8.70; Ta 3.24 -4.82 9.23; Ta -2.57 4.98 9.43; Ti -1.75 2.43 -10.61; Ti -5.30 4.52 -8.68; Si -0.58 7.24 -8.61; Ti 2.93 2.28 -10.72; Si 3.01 -0.42 -10.96; Si -1.73 -2.99 -10.84; Si 0.61 -4.29 -10.77; Ta -5.46 4.49 9.22; Si 3.09 -3.25 -10.76; Si 0.52 4.05 -10.97; Si -4.03 0.80 -10.97; Si -1.72 5.22 -10.37; Ta 6.08 -4.38 9.25; Si -3.82 3.82 -10.84; Ti 5.41 -1.70 -10.84; Ti 3.09 -5.94 -10.70; Ti 0.68 6.71 -10.73; Si 5.43 -4.54 -10.83; Si 0.70 -7.12 -10.97"}, "run_times": ["relaxations with the learned potential PET-MAD, which propose the guest's sites, 3 runs (96 to 168 atoms): 259 to 660 s each on 16 vCPUs (AMD EPYC).", "r²SCAN relaxation, 28 runs (96 to 168 atoms): 70 to 3,274 s each on 8 vCPUs (AMD EPYC, AMD EPYC 9755, Intel Xeon).", "r²SCAN single point, with a search for lower electronic states, in the DFT code, 2 runs (96 atoms): 284 to 375 s each on 8 vCPUs (AMD EPYC, Intel Xeon).", "PBEsol stresses of the perfect crystal, for its lattice, in the DFT code (6 atoms): 76 s on 16 vCPUs (AMD EPYC).", "PBEsol single point, with a search for lower electronic states, in the DFT code, 2 runs (96 atoms): 219 to 220 s each on 8 vCPUs (AMD EPYC).", "RPBE stresses of the perfect crystal, for its lattice, in the DFT code (6 atoms): 59 s on 16 vCPUs (AMD EPYC).", "RPBE single point, with a search for lower electronic states, in the DFT code, 2 runs (96 atoms): 164 to 182 s each on 8 vCPUs (AMD EPYC, Intel Xeon).", "r²SCAN single point, with a search for lower electronic states, in the DFT code, 2 runs (168 atoms): 42 to 70 s each on one H200.", "r²SCAN single point, with a search for lower electronic states, in the DFT code, 7 runs (168 atoms): 623 to 1,835 s each on 16 vCPUs (AMD EPYC, AMD EPYC 9755, Intel Xeon).", "PBEsol single point, with a search for lower electronic states, in the DFT code (168 atoms): 224 s on 16 vCPUs (Intel Xeon).", "PBEsol single point, with a search for lower electronic states, in the DFT code, 2 runs (168 atoms): 30 to 33 s each on one H200.", "RPBE single point, with a search for lower electronic states, in the DFT code (168 atoms): 561 s on 16 vCPUs (Intel Xeon).", "RPBE single point, with a search for lower electronic states, in the DFT code, 2 runs (168 atoms): 22 to 27 s each on one H200.", "r²SCAN single point, with a search for lower electronic states, in the DFT code, 2 runs (168 atoms): 84 to 90 s each on one H100.", "PBEsol single point, with a search for lower electronic states, in the DFT code, 2 runs (168 atoms): 30 to 32 s each on one H100.", "RPBE single point, with a search for lower electronic states, in the DFT code, 2 runs (168 atoms): 32 to 34 s each on one H100."]}